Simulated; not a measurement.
{"formula": "BaMg6Al3", "space_group": "P2_1/c", "property": "plasma frequency and Fermi velocity", "method": {"name": "r²SCAN", "program": "The DFT code and BoltzTraP2 26.3.1", "known_error": "In our tests on 28 metals, its plasma frequencies missed the measured ones by 13% in the median and were mostly too high, most of all in the magnets Fe and FeSn, at 1.7 and 2.6 times the measured."}, "notes": ["BoltzTraP2 interpolated the bands from 6815 irreducible k-points. The sums over the Fermi surface are at 300 K, without spin–orbit coupling. The plasma frequency is Drude's, unscreened. All electrons are taken to have one mean free path λ, which isn't calculated. Correlations that make electrons heavier are left out."], "structure": {"cell": {"a": 7.702, "b": 7.428, "c": 10.082, "beta": 123.49}, "sites": [["Ba", "2a", 0, 0, 0], ["Mg", "4e", 0.1271, 0.0579, 0.6772], ["Mg", "4e", 0.2964, 0.1377, 0.4545], ["Mg", "4e", 0.4672, 0.7034, 0.2072], ["Al", "2b", 0.5, 0, 0], ["Al", "4e", 0.2367, 0.7294, 0.8535]], "relaxed_in": "r²SCAN", "starting_structure": "a calculated one from the Alexandria database"}, "values": {"plasma_frequency_eV": 3.21, "rms_fermi_velocity_1e5_m_per_s": 4.59, "resistivity_times_mean_free_path_1e-16_ohm_m2": 23.8, "lowest_plasma_frequency_eV": 2.98, "highest_plasma_frequency_eV": 3.47, "resistivity_times_mean_free_path_along_best_axis_1e-16_ohm_m2": 21.4, "resistivity_times_mean_free_path_along_worst_axis_1e-16_ohm_m2": 26.4}, "ground_state": {"method": "r²SCAN", "program": "dft", "energy_above_hull_meV_per_atom": 71, "magnetic_order": "none"}, "notes_on_the_results": {"notes": ["The plasma frequency is 3.47 eV at 6° from the normal to the bc plane, 3.16 along b and 2.98 at 6° from c, with a root mean square of 3.21. On their own k-mesh, these sums have 0.45 states per eV and atom at the Fermi level.", "The resistivity times λ is 21.4 × 10⁻¹⁶ Ω m² normal to the bc plane, 23.9 along b and 26.4 along c, with a harmonic mean of 23.8."]}, "run_times": {"this_property": ["r²SCAN single point with band energies, 15 runs (20 atoms, 96 k-points): from 12 s (bands at 53 k-points) to 2.1 min (bands at 1,704 k-points) on 16 vCPUs, summing to 12 min.", "BoltzTraP2, band interpolation and Boltzmann transport, 5 runs (20 atoms, 7 bands): from 4 s (320 irreducible k-points) to 24 s (2,404 irreducible k-points) on 4 vCPUs (Intel Xeon), summing to 48 s.", "BoltzTraP2, band interpolation and Boltzmann transport (20 atoms, 7 bands, 6,815 irreducible k-points): 2.1 min on 32 vCPUs (Intel Xeon).", "Together these used 4.3 vCPU-hours."]}}